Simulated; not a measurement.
{"formula": "ScInO3", "space_group": "P6_3/mmc", "property": "Seebeck coefficient against doping and temperature", "of": {"carriers": "holes"}, "method": {"name": "Boltzmann equation at a constant relaxation time, on r²SCAN's bands with spin–orbit coupling", "program": "The DFT code and BoltzTraP2 26.3.1", "known_error": "In our only tests with gaps over 1 eV in r²SCAN, on three oxides and TiCoSb, whose gaps reach 2.2 eV, it fell short of all 14 measured coefficients, typically by a third. Our checks add no k-points between the lines that a note describes, so a value can occasionally be off by several times what they show, above all where many bands cross near an edge, as in a supercell."}, "notes": ["Each mass is that of one parabolic band with as many holes and the same conductivity or Seebeck coefficient.", "The values without an axis are for grains of all orientations side by side.", "While one sign of carrier conducts, the coefficient depends on how the relaxation time changes with energy, and not on its length. The second set of values has scattering in proportion to the density of states, which in doped crystals missed measurements by more, nearly always falling short, and sometimes had the wrong sign.", "Doping only moves the Fermi level in the static crystal's bands, which is crude at 10²¹ per cm³. Phonon drag and polarons are left out, and whether the crystal can be so doped or so heated isn't calculated.", "The remaining notes are on the crystal's structure and ground state.", "The gap in r²SCAN is typically 20 to 30% too narrow, by our tests."], "caution": "Some of these results are doubtful; see the notes after them.", "structure": {"cell": {"a": 3.434, "c": 12.532}, "sites": [["Sc", "2c", "1/3", "2/3", 0.25], ["In", "2a", 0, 0, 0], ["O", "2b", 0, 0, 0.25], ["O", "4f", "1/3", "2/3", 0.0814]], "relaxed_in": "r²SCAN", "starting_structure": "a calculated one from the Alexandria database"}, "values": {"net_doping_per_cm3": [1e+18, 1e+19, 1e+20, 1e+21], "seebeck_coefficient_microvolt_per_K": {"300 K": [769, 571, 375, 194], "600 K": [868, 669, 471, 277], "900 K": [906, 707, 509, 312]}, "seebeck_coefficient_with_scattering_by_density_of_states_microvolt_per_K": {"300 K": [660, 463, 270, 115], "600 K": [805, 606, 410, 226], "900 K": [874, 676, 478, 285]}, "seebeck_coefficient_by_axis_microvolt_per_K": {"a": {"300 K": [795, 597, 401, 222], "600 K": [901, 703, 505, 309], "900 K": [936, 738, 539, 341]}, "c": {"300 K": [763, 565, 369, 187], "600 K": [856, 658, 460, 265], "900 K": [893, 695, 496, 299]}}, "conductivity_over_relaxation_time_1e18_per_ohm_m_s": {"300 K": [0.014, 0.14, 1.3, 12], "600 K": [0.01, 0.1, 1.0, 9.9], "900 K": [0.0089, 0.089, 0.89, 8.7]}, "conductivity_over_relaxation_time_by_axis_1e18_per_ohm_m_s": {"a": {"300 K": [0.004, 0.04, 0.39, 3.7], "600 K": [0.0039, 0.039, 0.39, 3.9], "900 K": [0.0039, 0.039, 0.39, 3.9]}, "c": {"300 K": [0.033, 0.33, 3.2, 28], "600 K": [0.023, 0.23, 2.3, 22], "900 K": [0.019, 0.19, 1.9, 18]}}, "fermi_level_below_the_valence_band_top_eV": {"300 K": [-0.16, -0.1, -0.04, 0.03], "600 K": [-0.39, -0.27, -0.15, -0.03], "900 K": [-0.64, -0.46, -0.28, -0.1]}, "conductivity_mass_in_electron_masses": {"300 K": [2.1, 2.1, 2.1, 2.4], "600 K": [2.8, 2.8, 2.8, 2.9], "900 K": [3.2, 3.2, 3.2, 3.2]}, "seebeck_mass_in_electron_masses": {"300 K": [8.5, 8.5, 8.6, 9.2], "600 K": [9.1, 9.1, 9.1, 9.1], "900 K": [8.1, 8.1, 8.1, 8.0]}, "highest_power_factor_over_relaxation_time_1e10_W_per_m_K2_s": {"300 K": 45, "600 K": 76, "900 K": 85}, "doping_at_that_power_factor_per_cm3": {"300 K": 1e+21, "600 K": 1e+21, "900 K": 1e+21}, "seebeck_coefficient_at_that_power_factor_microvolt_per_K": {"300 K": 194, "600 K": 277, "900 K": 312}, "gap_of_these_bands_eV": 2.96}, "ground_state": {"method": "r²SCAN", "program": "dft", "energy_above_hull_meV_per_atom": 89, "magnetic_order": "none"}, "notes_on_the_results": {"notes": ["The bands have a gap of 2.96 eV, against a gap of 2.96 eV without spin–orbit coupling.", "The sums count the calculated bands' states within 1.2 eV of the band edges, with BoltzTraP2's limit on the Fermi function's argument (fd._FD_XMAX) set to 60. For the second set, our script finds the mean squared velocity at each energy in bins of 0.005 meV, on up to eight randomly shifted k-meshes.", "BoltzTraP2 interpolated the bands from 287 k-points that symmetry leaves distinct, and misses further points near the edges by about 2 meV. The crystal's lattice planes lie up to 12.5 Å apart, so each k-point near a band edge was put on a line of 12 across the zone, at right angles to those planes. As a check, the sums were repeated with lines of half as many, and with a Fourier series that is smoother from one line to the next, each time with other random shifts. That changes the given tables of Seebeck coefficients and conductivities by 3% or less, with a coefficient's size taken as at least 86 μV/K and at most 500.", "The highest power factor is sought among the dopings of 10¹⁷ to 10²¹ per cm³ that give the coefficient the carriers' own sign, and leave the Fermi level within 0.5 eV of the gap. At 300, 600 and 900 K it is still rising at one of those limits.", "The remaining notes are on the crystal's structure and ground state.", "Another structure of this formula, one from OQMD in space group R-3, lies 52 meV per atom below the crystal."]}, "run_times": {"this_property": ["r²SCAN+SOC single point with band energies, 3 runs (10 atoms, 98 k-points): from 7 s (bands at 32 k-points) to 15 s (bands at 76 k-points) on 16 vCPUs (Intel Xeon), summing to 30 s.", "r²SCAN+SOC single point with band energies (10 atoms, 98 k-points, bands at 194 k-points): 4.0 min on 4 vCPUs (Intel Xeon).", "BoltzTraP2, band interpolation and Boltzmann transport, 3 runs (10 atoms, 12 bands): from 20 s to 27 s (both of those: 287 irreducible k-points) on 4 vCPUs (AMD EPYC), summing to 70 s.", "Together these used 29 vCPU-minutes."]}}